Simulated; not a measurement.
{"formula": "Fe2Pd5Pt", "space_group": "Pbam", "property": "magnetocrystalline anisotropy and orbital moments", "method": {"name": "r²SCAN with spin–orbit coupling, in the projected form, by second variation, summed by tetrahedra, without the spins' canting", "program": "dft", "known_error": "On 20 ferromagnetic metals in our tests, given their measured structures and orders, it had the measured easy direction for 16 and the anisotropy constant within a factor of two for 10, but another order can reverse its sign. r²SCAN has no unique form for spins that can tilt. On 60 random magnets with small cells, in the DFT code but with smearing, older PAW data and coarser k-meshes, the spin–orbit part in its multicollinear form, which we trust less, differed from the projected form's by a median of 21%, and had the other sign for 6."}, "notes": ["The anisotropy field is 2K/M, the magnetic hardness is √(K/μ₀M²), and the bound on the energy product is for a coercivity as large as that field.", "The anisotropy is for 0 K, and includes the dipolar energy. We haven't tested the orbital moments against measurements.", "An element's sites are numbered as they come in the structure.", "The remaining notes are on the crystal's structure and ground state.", "r²SCAN puts the magnetic metals Cr, Fe and Co too low in energy beside many of their compounds, so one that has been made can seem unstable, most of all where that element is among its competing phases.", "r²SCAN can give a metal moments that are too large, or that the real one lacks, and can choose the wrong order."], "caution": "Some of these results are doubtful; see the notes after them.", "values": {"anisotropy_constant_MJ_per_m3": 0.078, "anisotropy_energy_meV_per_magnetic_atom": 0.028, "easy_axis": "a", "hard_axis": "c", "direction_is_clear_of_the_k_point_error": true, "anisotropy_field_T": 0.21, "magnetic_hardness_parameter": 0.34, "bound_on_the_energy_product_kJ_per_m3": 119, "spin_magnetisation_T": 0.92, "orbital_moments_μB": {"spins along a": {"Fe": 0.075, "Pd1": 0.042, "Pd2": 0.025, "Pd3": 0.031, "Pt": 0.128}, "spins along b": {"Fe": 0.074, "Pd1": 0.025, "Pd2": 0.026, "Pd3": 0.039, "Pt": 0.128}}}, "structure": {"cell": {"a": 5.471, "b": 10.946, "c": 3.857}, "sites": [["Fe", "4g", 0.2453, 0.3761, 0], ["Pd", "2b", 0, 0, 0.5], ["Pd", "4g", 0.2473, 0.1258, 0], ["Pd", "4h", 0.004, 0.7502, 0.5], ["Pt", "2d", 0, 0.5, 0.5]], "relaxed_in": "r²SCAN", "starting_structure": "a calculated one from the Alexandria database"}, "ground_state": {"method": "r²SCAN", "program": "dft", "energy_above_hull_meV_per_atom": 6, "magnetic_order": "ferromagnetic"}, "notes_on_the_results": {"notes": ["Spin–orbit coupling is added to the collinear state by second variation. In r²SCAN the spin moments within atomic spheres are Fe 3.56, Pd1 0.37, Pd2 0.38, Pd3 0.37, Pt 0.45 μB. The magnetic atoms are taken to be those of Fe.", "The easiest direction is a. Spins along b cost 0.028 meV per magnetic atom more, and along c, the hardest, 0.482. The barrier between the first two is K = 0.078 MJ/m³, to within about 0.033 from the k-points and how they are summed.", "In meV per magnetic atom, the energy along b less that along a is made of +0.0344 from spin–orbit coupling in second variation with smearing, −0.0064 from removing the smearing and +0.0000 from the dipolar fields between the atoms (without a sample's shape). Half the change in each element's spin–orbit energy is Fe +0.0213, Pd −0.0860, Pt +0.0668. That splits what two elements cause together equally between them, and would add up to the first part if second order were exact. Here the shares add up to +0.0021, which is far from it, so they are at best a rough guide to which element causes the anisotropy.", "Orbital moments are means over a site's atoms, projected on orthogonalised (Löwdin) atomic orbitals, in second variation, and positive where parallel to the atom's spin.", "The elements' parts nearly cancel, so second variation may be far off a self-consistent result.", "The dipolar part is summed over the spin density of the run without spin–orbit coupling. It leaves out each atom's field on itself, taking an atom to be all the points that lie nearest to it.", "In its projected form, r²SCAN sees the spin density only along the direction that is being tested, so a tilt of the spins away from that direction has no exchange field. Symmetry lets the spins cant when they lie along some of these directions. The projected form leaves out the energy of that canting, which can exceed the whole anisotropy, and reverse its sign.", "The finest k-mesh has 5,832 points. The directions' energies are summed on it by tetrahedra, which have no smearing but converge more slowly with the k-mesh. The density, the spin and orbital moments and the elements' shares have a Gaussian smearing of 0.1 eV. The PAW data and the cutoff, of 627 eV, are the defaults of the DFT code."]}, "run_times": {"this_property": ["r²SCAN single point (16 atoms, 216 k-points, spin-polarised): 34 s on 8 vCPUs (Intel Xeon).", "NumPy and SciPy, dipolar sum over the spin density: 6 s on 8 vCPUs (Intel Xeon).", "r²SCAN single point with force-theorem magnetic anisotropy, continued from the converged state, 2 runs (16 atoms, 216 k-points, spin-polarised): 6.5 min (1,728-point k-mesh for the non-self-consistent bands) and 18 min (5,832-point k-mesh for the non-self-consistent bands) on 8 vCPUs (Intel Xeon).", "Together these used 3.4 vCPU-hours."]}}